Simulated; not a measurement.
{"formula": "Na3V(BO3)(PO4)", "space_group": "P2_1/m", "property": "relaxed structure and formation energy", "method": {"name": "r²SCAN+U (U = 1 eV on V)", "program": "dft", "known_error": "On oxides and halides with a U in our tests, it missed measured formation enthalpies by 0.03 eV per atom and volumes by 1% on average. Its competing phases and elements may have used any of our builds. Put on one zero, their energies agreed within 0.13 meV per atom in nine of ten, but about one magnetic run in fifty ended in another state."}, "notes": ["A learned potential took the relaxation's first steps, and DFT finished it. No distortion of lower symmetry was looked for, except any that an order of spins or orbitals brings, so the crystal may be unstable against one.", "The hull is built from a list of measured and predicted phases of these elements, in the same method. Most of those were relaxed by a learned potential and then loosely by DFT, which in a few left the potential's cell as it was.", "The energies of the metals with a U, and of O₂, F₂ and Cl₂, each have a shift that is fitted to measured formation enthalpies.", "A label such as Na1 counts that element's sites, in the structure's order.", "Our list of phases has no other structure of this formula, so none was compared.", "The relaxed crystal is itself among the listed phases, one from the Materials Project.", "In our tests on oxides, the gap in r²SCAN with a U missed measured ones by 0.5 eV on average, and was about as often too wide as too narrow.", "r²SCAN+U can choose the wrong magnetic order, or give one to a crystal that really has none."], "caution": "Some of these results are doubtful; see the notes after them.", "structure": {"cell": {"a": 5.227, "b": 6.496, "c": 8.885, "beta": 91.22}, "sites": [["Na", "2e", 0.2364, 0.25, 0.0738], ["Na", "4f", 0.25, 0.5032, 0.7467], ["V", "2e", 0.7799, 0.25, 0.6661], ["B", "2e", 0.7282, 0.25, 0.9347], ["P", "2e", 0.2811, 0.25, 0.4209], ["O", "2e", 0.128, 0.25, 0.5663], ["O", "2e", 0.5307, 0.25, 0.8228], ["O", "2e", 0.57, 0.25, 0.4578], ["O", "2e", 0.6848, 0.25, 0.0823], ["O", "2e", 0.9663, 0.25, 0.8687], ["O", "4f", 0.2083, 0.0616, 0.3227]], "relaxed_in": "r²SCAN+U (U = 1 eV on V)", "before_relaxation": {"source": "a calculated one from the Materials Project", "space_group": "P2_1/m", "cell": {"a": 5.324, "b": 6.614, "c": 8.995, "beta": 91.49}, "sites": [["Na", "2e", 0.2437, 0.25, 0.0716], ["Na", "4f", 0.2529, 0.503, 0.7482], ["V", "2e", 0.781, 0.25, 0.6642], ["B", "2e", 0.7299, 0.25, 0.9339], ["P", "2e", 0.2825, 0.25, 0.4213], ["O", "2e", 0.1294, 0.25, 0.5655], ["O", "2e", 0.5314, 0.25, 0.8253], ["O", "2e", 0.5687, 0.25, 0.4605], ["O", "2e", 0.694, 0.25, 0.0814], ["O", "2e", 0.965, 0.25, 0.866], ["O", "4f", 0.215, 0.0628, 0.3228]]}}, "values": {"formation_energy_eV_per_atom": -2.499, "energy_above_hull_meV_per_atom": 20, "band_gap_eV": 1.67, "gap_is_direct": false, "least_direct_gap_eV": 1.76, "density_g_per_cm3": 3.01, "volume_Å3_per_atom": 11.6, "magnetic_order": "ferromagnetic", "kind_of_order_is_decided_in_this_method": false, "net_moment_μB_per_formula_unit": 2.0, "dimensions_of_bonding": 3, "is_polar": false, "nearest_neighbours_Å": {"B–O": 1.33, "P–O": 1.53, "V–O": 1.93, "Na–O": 2.23}, "neighbours": {"Na1": "6 O at 2.28 to 2.89 Å [4 more O at 3.46 to 3.56 Å]", "Na2": "7 O (6 at 2.23 to 2.61 and 1 at 2.94 Å) [1 more O at 3.50 Å]", "V": "6 O at 1.93 to 2.13 Å [VO₆ octahedron, uneven bonds, angles 71 to 107°]", "B": "3 O (1 at 1.33, 1 at 1.39 and 1 at 1.42 Å)", "P": "4 O (1 at 1.53, 1 at 1.54 and 2 at 1.55 Å)", "O1 and O3": "1 P at 1.53 to 1.54 Å, 1 V at 2.04 to 2.13 Å (P–O–V 132 to 148°) and 2 Na at 2.37 to 2.61 Å", "O2": "1 B at 1.42 Å, 1 V at 1.93 Å (B–O–V 91°) and 3 Na (2 at 2.30 and 1 at 2.74 Å)", "O4": "1 B at 1.33 Å and 4 Na (2 at 2.23, 1 at 2.34 and 1 at 2.89 Å)", "O5": "1 B at 1.39 Å, 1 V at 2.03 Å (B–O–V 88°) and 3 Na (1 at 2.28 and 2 at 2.48 Å)", "O6": "1 P at 1.55 Å, 1 V at 2.03 Å (P–O–V 139°) and 3 Na (1 at 2.49, 1 at 2.53 and 1 at 2.94 Å)"}, "shortest_distances_of_other_pairs_Å": {"Na–B": 2.88, "Na–V": 3.03, "Na–P": 3.09, "Na–Na": 3.21}, "lowest_mixture_of_other_formulas": [{"formula": "Na3PO4", "space_group": "P-42_1c", "share_of_atoms": 0.615, "formation_energy_eV_per_atom": -2.445, "structure_is_from": "the Materials Project"}, {"formula": "VBO3", "space_group": "R-3c", "share_of_atoms": 0.385, "formation_energy_eV_per_atom": -2.639, "structure_is_from": "the Materials Project"}], "energy_above_that_mixture_meV_per_atom": 20}, "notes_on_the_results": {"notes": ["Another state ties with parallel spins, which are shown by convention.", "The lowest orders that were compared lie within 1 meV per magnetic atom of each other, so in this method the crystal would order only below about 10 K, if at all, unless other pairs of spins couple more strongly.", "Through its 6 O, Na1 shares edges with 6 Na, 2 B and 1 P, and corners with 2 Na (Na–O–Na 177°) and 4 V. Through its 7 O, Na2 shares faces with 1 Na and 1 V, edges with 4 Na, 1 V and 1 P, and corners with 2 Na, 1 V, 3 B and 2 P. Through its 6 O, V shares faces with 2 Na, edges with 2 Na and 1 B, and corners with 6 Na and 4 P. Through its 3 O, B shares edges with 2 Na and 1 V, and corners with 6 Na. Through its 4 O, P shares edges with 3 Na, and corners with 4 Na and 4 V.", "The formation energy is relative to bcc Na, V's fitted energy, α-rhombohedral B, black P (measured enthalpies usually start from red P or else from white P, which lies higher) and O₂'s fitted energy.", "The magnetic order is undecided, since the lowest states are too close to rank with confidence.", "The gap depends on the order: in r²SCAN+U and on the same k-points, another state, with opposed spins and no net moment, has a gap that is 0.13 eV wider.", "Occupations of the d shells' natural orbitals, out of 1 for each spin, with U = 1 eV on V: V, majority 0.99 × 2, 0.27, 0.21, 0.14 and minority 0.22, 0.19, 0.10, 0.06, 0.05.", "The electrons with a U may settle in several states, and this is the lowest that a search found in this cell.", "The band gap is indirect, from the zone-boundary point k = (0.5, 0, −0.5) to a point near k = (0.03, 0.43, −0.28). Both edges of the gap belong to the majority spin. The least direct gap within one spin lies at the zone-boundary point k = (0, 0, 0.5). Here k is in the reciprocal axes of the conventional cell."]}, "run_times": {"relaxation_and_ground_state": ["The learned potential PET-OMat, first guess at the structure, which DFT may not use (26 atoms): 11 s on 4 vCPUs (AMD EPYC).", "r²SCAN+U single point, 16 runs (spin-polarised): from 10 s (26 atoms, 36 k-points) to 70 s (52 atoms, 72 k-points) on 16 vCPUs, summing to 6.8 min.", "r²SCAN+U single point, 4 runs (26 atoms, light settings): from 18 s (24 k-points, spin-polarised) to 47 s (32 k-points, spin-polarised) on 4 vCPUs (Intel Xeon), summing to 1.8 min.", "r²SCAN+U search for the lowest filling of the orbitals, 2 runs (26 atoms, 12 k-points, spin-polarised, light settings): 26 s to 3.9 min each on 4 vCPUs (Intel Xeon).", "r²SCAN+U relaxation (26 atoms, 36 k-points, spin-polarised, 6 steps): 23 s on 16 vCPUs (Intel Xeon).", "r²SCAN+U single point with band energies, 2 runs (26 atoms, 144 k-points, spin-polarised): 31 s (bands at 50 k-points) and 39 s (bands at 95 k-points) on 16 vCPUs (Intel Xeon).", "Together these used 2.7 vCPU-hours."]}}